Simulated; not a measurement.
{"material": "amorphous SiO₂/largely crystalline HfO₂ with an oxide layer of 75% Ti and 25% Yb", "family": "dipole layers between amorphous silica and largely crystalline hafnia", "design": {"dopant": "Ti", "codopant": "Yb", "share": 25}, "added_cations_1e14_per_cm2": {"Ti": 5.44, "Yb": 1.81}, "method": "Learned potentials made this structure. NEP89 quenched the two films, and PET-MAD relaxed them, and then, with every mass set to 25 u, melted the middle of the stack at 5000 K, held it at 3200 K for 4.5 ps, cooled it to 1400 K in 9 ps and then to 100 K, and relaxed it. r²SCAN in VASP at 420 eV (PAW, Γ point, dipole correction) then relaxed it for up to 12 steps, towards 0.12 eV/Å. Atoms tagged 0 stayed where the potentials put them, and those tagged 2 moved as one body. A threshold shift is the vacuum step of a blank, which is the same stack with a layer of HfO₂, less this stack's. The learned potential is poor for open 4f shells, so it melted Lu in place of Yb, and only the DFT relaxation tells the two apart. There Yb is trivalent, with its 4f electrons held in the core, so their levels are left out of the gap. Our DFT code has no PAW file of Eu, Gd or Yb with 4f in the core, so VASP calculated these cells. The undoped ones are our DFT code's.", "check_against_measurements": "This method missed its check: for six elements, differences between mean shifts were 0.32 V off, where 0.25 was allowed and predicting no change gives 0.44. That supports a large change's direction, and not its size. The other quantities are unchecked. Measured with Ti alone, in other stacks: about +0.25 V for 1 nm of its oxide (Maeng et al., Applied Physics Letters 96, 082905, 2010). No measured shift was compared for Yb.", "limits": "There is no silicon channel, gate metal or fixed charge, and the layer was put at the interface by hand. The potentials have no explicit long-range electrostatics. PET-MAD's energies favour large dipoles more than r²SCAN's do, so it probably exaggerates differences between layers. The slab's free faces can set its gap. The melt's height is fixed by an assumed volume for each oxide, which the added thickness mostly repeats.", "note": "This is one small glass. Its step scatters from glass to glass by 0.6 to 1.2 V, depending on the layer, so only the mean of many is a prediction. A state's shares are of its weight inside VASP's PAW spheres, and another division would give other shares.", "zero_of_the_shifts": "The blank only adds HfO₂ to HfO₂, which should shift nothing, yet its vacuum step lies 0.26 ± 0.05 V from that of the stack with no layer, for an unknown cause. So the zero of these shifts is unsure by about that much, and those from the blank were mostly more negative than the measured ones. This layer's mean shift is negative from the blank and positive from the stack with no layer, so the calculation doesn't show which way it moves a threshold.", "threshold_shift_of_all_cells_V": {"mean": -0.087, "standard_error": 0.07, "cells": 126, "mean_from_the_stack_with_no_layer": 0.182}, "r2SCAN": {"vacuum_step_hafnia_less_silica_eV": -1.423, "slab_gap_eV": 3.103, "highest_filled_state_shares": {"Si": 0.01, "O": 0.96, "Hf": 0.0, "Ti": 0.0, "Yb": 0.03}, "lowest_empty_state_shares": {"Si": 0.0, "O": 0.06, "Hf": 0.03, "Ti": 0.9, "Yb": 0.01}, "threshold_shift_V": 0.802, "largest_force_left_eV_per_angstrom": 0.105, "dopants": {"Ti": {"effective_coordination_number": 4.52, "oxygen_bond_angstrom": 1.9, "share_of_its_oxygens_on_Si": 0.38, "share_of_its_oxygens_on_Hf": 0.5}, "Yb": {"effective_coordination_number": 4.12, "oxygen_bond_angstrom": 2.17, "share_of_its_oxygens_on_Si": 0.8, "share_of_its_oxygens_on_Hf": 0.0}}, "Si_O_Si_bridges": 39, "oxygens_on_one_Si": 18, "O_O_bonds": 0}, "structure_from_the_learned_potentials": {"cell_angstrom": [10.5, 10.5, 29.0], "elements": "Si O O Si Si O O O O Si O O O Si O Si O Si O O O O Si O Si Si Si Si O O Si O O O Si Si Si Si O O O O Si O O O Si O O O O O O O O Si O O O O O O O O O Si O Si O Si O Si O O O Hf O O Hf O Hf Hf Hf O O Hf Hf O Hf O O O Hf O Hf O O O O O Hf Hf O O Hf O Hf O O O O O O Hf Hf O O Hf O O O O O Hf O Hf O O O Hf O Hf O O O Hf Hf O O Hf O O O O Ti O O O Yb Ti O O O Ti O O O O Ti Ti O Yb O O O O Ti", "tags": "01111010111010101101110001110011001101001000010100111111110111100010000121221121212121122221121111212221221111211112212212112222221221121211212111111111111111111111111", "positions_angstrom": [[6.169, 8.598, 8.491], [2.65, 10.1, 13.801], [9.006, 2.795, 12.768], [8.998, 9.977, 11.079], [7.27, 1.041, 15.966], [3.147, 6.063, 6.732], [3.413, 7.293, 10.846], [7.966, 6.501, 5.988], [5.656, 7.998, 9.883], [6.612, 5.12, 15.167], [7.981, 4.668, 14.35], [3.481, 0.656, 8.151], [8.69, 5.037, 11.397], [1.668, 5.991, 7.422], [5.001, 9.24, 12.071], [1.436, 3.488, 6.123], [10.473, 9.768, 11.732], [3.009, 3.388, 10.842], [7.749, 8.847, 8.682], [0.448, 4.981, 13.192], [5.139, 1.138, 10.174], [0.905, 7.287, 11.226], [9.06, 3.06, 6.468], [9.16, 4.525, 7.113], [2.323, 1.757, 8.339], [8.621, 3.441, 11.281], [4.518, 6.289, 13.642], [2.149, 6.41, 10.488], [2.502, 4.258, 5.11], [5.231, 5.897, 5.332], [9.074, 8.095, 9.194], [7.129, 2.829, 10.994], [0.892, 1.212, 8.861], [1.892, 6.64, 8.902], [4.859, 7.825, 11.259], [8.604, 3.162, 14.291], [6.396, 6.218, 6.476], [0.925, 8.942, 10.661], [6.425, 4.864, 7.413], [9.197, 1.808, 7.502], [0.567, 9.352, 15.335], [5.918, 7.503, 7.331], [6.14, 3.351, 6.836], [2.119, 2.193, 6.787], [5.834, 2.175, 7.905], [2.902, 2.945, 9.262], [3.899, 4.96, 5.759], [2.321, 9.65, 10.605], [10.445, 3.09, 5.528], [4.702, 3.563, 6.087], [5.773, 8.788, 16.727], [2.415, 2.24, 11.759], [2.297, 4.871, 10.889], [9.822, 3.075, 15.367], [5.323, 6.674, 12.281], [5.666, 2.247, 11.317], [4.62, 3.501, 11.192], [9.586, 2.96, 10.013], [7.493, 2.953, 5.953], [2.946, 5.893, 13.574], [8.716, 8.265, 10.83], [0.068, 8.782, 9.237], [7.407, 2.282, 14.942], [9.209, 6.753, 8.319], [0.376, 6.528, 6.501], [5.028, 0.92, 8.57], [9.081, 0.478, 9.8], [9.854, 1.72, 8.984], [5.696, 10.062, 8.07], [9.309, 6.097, 6.871], [1.32, 4.409, 7.482], [1.876, 10.316, 15.153], [7.392, 10.222, 22.073], [3.735, 3.966, 18.299], [2.139, 2.487, 23.838], [5.643, 3.858, 22.363], [7.524, 3.676, 18.422], [7.841, 0.026, 12.025], [3.894, 6.442, 23.466], [2.085, 8.876, 20.217], [2.142, 3.857, 22.365], [3.899, 8.039, 16.454], [9.142, 9.108, 22.366], [5.596, 3.547, 20.142], [5.645, 5.296, 23.889], [7.431, 2.274, 19.814], [0.383, 7.565, 19.726], [7.391, 7.696, 21.881], [0.394, 6.443, 23.466], [0.389, 7.695, 21.881], [9.142, 7.738, 23.839], [5.611, 8.812, 20.243], [2.234, 10.266, 18.591], [5.644, 0.046, 23.888], [2.186, 5.339, 17.767], [7.369, 9.423, 18.582], [2.139, 6.387, 19.533], [0.392, 3.771, 18.133], [2.139, 7.736, 23.841], [0.733, 1.208, 17.902], [2.141, 9.107, 22.367], [7.394, 6.443, 23.465], [3.887, 7.695, 21.882], [1.526, 1.393, 15.389], [0.392, 1.194, 23.463], [0.392, 10.221, 22.075], [0.463, 2.365, 19.715], [5.601, 6.313, 19.925], [3.882, 0.964, 18.36], [0.5, 8.975, 18.127], [0.388, 2.445, 21.879], [6.077, 4.446, 16.496], [6.754, 10.358, 14.944], [9.109, 5.035, 18.683], [7.364, 7.671, 19.756], [9.142, 0.046, 23.889], [3.886, 2.445, 21.88], [5.72, 4.875, 18.402], [0.394, 4.972, 22.076], [2.143, 0.045, 23.89], [2.085, 3.583, 20.258], [5.64, 2.488, 23.834], [0.059, 6.373, 17.874], [3.962, 7.468, 19.799], [2.145, 5.295, 23.891], [3.893, 1.194, 23.464], [9.14, 2.488, 23.835], [3.893, 4.971, 22.076], [5.64, 7.738, 23.837], [9.143, 3.859, 22.363], [5.914, 0.959, 19.833], [7.393, 1.194, 23.462], [3.892, 10.221, 22.076], [9.249, 3.622, 20.258], [7.472, 6.233, 18.287], [5.642, 9.109, 22.365], [3.769, 2.462, 19.734], [7.388, 2.447, 21.879], [4.56, 7.547, 14.667], [9.227, 10.101, 18.177], [9.144, 5.296, 23.889], [9.24, 8.863, 20.128], [7.393, 4.974, 22.073], [7.323, 8.425, 13.615], [7.197, 8.39, 15.565], [9.108, 1.145, 19.514], [1.706, 4.235, 15.952], [10.391, 6.807, 14.731], [9.547, 6.457, 12.58], [0.707, 2.632, 16.395], [2.041, 6.888, 16.286], [8.845, 8.466, 16.527], [2.766, 9.781, 16.439], [6.5, 9.969, 13.081], [7.047, 6.635, 15.534], [4.112, 6.42, 17.767], [5.367, 5.023, 14.15], [6.249, 1.07, 17.219], [5.567, 10.3, 18.451], [1.413, 5.524, 14.509], [9.224, 6.351, 20.139], [3.317, 0.362, 12.03], [5.46, 1.286, 12.621], [3.914, 8.961, 18.425], [8.713, 0.712, 16.612], [2.062, 1.101, 20.084], [0.105, 7.837, 16.215]]}, "structure_after_r2SCAN": {"cell_angstrom": [10.5, 10.5, 29.0], "elements": "Si O O Si Si O O O O Si O O O Si O Si O Si O O O O Si O Si Si Si Si O O Si O O O Si Si Si Si O O O O Si O O O Si O O O O O O O O Si O O O O O O O O O Si O Si O Si O Si O O O Hf O O Hf O Hf Hf Hf O O Hf Hf O Hf O O O Hf O Hf O O O O O Hf Hf O O Hf O Hf O O O O O O Hf Hf O O Hf O O O O O Hf O Hf O O O Hf O Hf O O O Hf Hf O O Hf O O O O Ti O O O Yb Ti O O O Ti O O O O Ti Ti O Yb O O O O Ti", "tags": "01111010111010101101110001110011001101001000010100111111110111100010000121221121212121122221121111212221221111211112212212112222221221121211212111111111111111111111111", "positions_angstrom": [[6.169, 8.598, 8.491], [2.8, 10.179, 13.73], [9.103, 2.896, 12.671], [9.014, 9.997, 11.064], [7.418, 1.212, 15.86], [3.147, 6.063, 6.732], [3.419, 7.325, 10.871], [7.966, 6.501, 5.988], [5.66, 7.974, 9.858], [6.758, 5.272, 15.069], [8.123, 4.834, 14.207], [3.481, 0.656, 8.151], [8.716, 5.119, 11.306], [1.668, 5.991, 7.422], [5.041, 9.282, 12.019], [1.436, 3.488, 6.123], [10.487, 9.796, 11.719], [3.029, 3.422, 10.817], [7.749, 8.847, 8.682], [0.456, 5.086, 13.145], [5.145, 1.167, 10.174], [0.917, 7.319, 11.218], [9.06, 3.06, 6.468], [9.16, 4.525, 7.113], [2.323, 1.757, 8.339], [8.653, 3.52, 11.197], [4.601, 6.346, 13.593], [2.158, 6.438, 10.489], [2.502, 4.258, 5.11], [5.231, 5.897, 5.332], [9.074, 8.097, 9.19], [7.161, 2.89, 10.95], [0.892, 1.212, 8.861], [1.892, 6.64, 8.902], [4.878, 7.853, 11.236], [8.737, 3.31, 14.182], [6.396, 6.218, 6.476], [0.933, 8.955, 10.648], [6.425, 4.864, 7.413], [9.197, 1.808, 7.502], [0.699, 9.556, 15.25], [5.918, 7.503, 7.331], [6.14, 3.351, 6.836], [2.119, 2.193, 6.787], [5.834, 2.175, 7.905], [2.912, 2.956, 9.244], [3.899, 4.96, 5.759], [2.325, 9.671, 10.571], [10.445, 3.09, 5.528], [4.702, 3.563, 6.087], [5.936, 8.908, 16.608], [2.451, 2.27, 11.739], [2.323, 4.898, 10.878], [9.948, 3.254, 15.266], [5.406, 6.71, 12.228], [5.7, 2.309, 11.284], [4.645, 3.547, 11.148], [9.603, 3.001, 9.953], [7.493, 2.953, 5.953], [3.03, 5.96, 13.486], [8.718, 8.29, 10.832], [0.06, 8.794, 9.236], [7.525, 2.464, 14.845], [9.209, 6.753, 8.319], [0.376, 6.528, 6.501], [5.028, 0.92, 8.57], [9.085, 0.485, 9.78], [9.854, 1.72, 8.984], [5.696, 10.062, 8.07], [9.309, 6.097, 6.871], [1.32, 4.409, 7.482], [2.017, 10.497, 15.058], [7.593, 10.524, 21.906], [3.933, 4.204, 18.165], [2.34, 2.788, 23.671], [5.844, 4.159, 22.196], [7.728, 3.951, 18.309], [7.861, 0.114, 11.974], [4.095, 6.743, 23.299], [2.278, 9.154, 20.076], [2.343, 4.158, 22.198], [4.046, 8.241, 16.347], [9.343, 9.41, 22.199], [5.791, 3.846, 19.997], [5.846, 5.598, 23.722], [7.622, 2.546, 19.673], [0.577, 7.827, 19.595], [7.592, 7.998, 21.714], [0.595, 6.745, 23.299], [0.59, 7.997, 21.714], [9.343, 8.039, 23.672], [5.795, 9.117, 20.08], [2.421, 10.517, 18.456], [5.845, 0.348, 23.721], [2.388, 5.554, 17.676], [7.562, 9.689, 18.46], [2.328, 6.668, 19.395], [0.548, 4.0, 18.013], [2.34, 8.038, 23.674], [0.879, 1.425, 17.782], [2.342, 9.409, 22.2], [7.595, 6.744, 23.298], [4.088, 7.997, 21.715], [1.688, 1.587, 15.264], [0.594, 1.495, 23.296], [0.593, 10.522, 21.908], [0.646, 2.63, 19.58], [5.806, 6.619, 19.797], [4.066, 1.196, 18.25], [0.696, 9.21, 18.008], [0.59, 2.746, 21.712], [6.28, 4.625, 16.43], [6.907, 10.507, 14.868], [9.294, 5.302, 18.566], [7.56, 7.936, 19.606], [9.343, 0.348, 23.722], [4.087, 2.746, 21.713], [5.918, 5.15, 18.295], [0.595, 5.274, 21.909], [2.344, 0.347, 23.723], [2.275, 3.867, 20.094], [5.841, 2.789, 23.667], [0.247, 6.606, 17.774], [4.144, 7.728, 19.661], [2.346, 5.596, 23.724], [4.094, 1.495, 23.297], [9.341, 2.789, 23.668], [4.094, 5.273, 21.908], [5.841, 8.039, 23.67], [9.344, 4.16, 22.196], [6.068, 1.275, 19.736], [7.594, 1.496, 23.295], [4.093, 10.522, 21.909], [9.44, 3.902, 20.12], [7.659, 6.496, 18.165], [5.843, 9.41, 22.198], [3.965, 2.717, 19.589], [7.589, 2.749, 21.712], [4.638, 7.621, 14.594], [9.43, 10.351, 18.064], [9.345, 5.598, 23.722], [9.446, 9.149, 19.976], [7.594, 5.275, 21.906], [7.43, 8.538, 13.551], [7.384, 8.552, 15.5], [9.28, 1.427, 19.362], [1.855, 4.441, 15.88], [10.514, 6.972, 14.665], [9.459, 6.503, 12.602], [0.863, 2.823, 16.282], [2.209, 7.103, 16.218], [9.025, 8.638, 16.478], [2.923, 10.002, 16.346], [6.524, 10.068, 13.036], [7.216, 6.781, 15.405], [4.293, 6.65, 17.668], [5.474, 5.1, 14.111], [6.422, 1.272, 17.124], [5.741, 10.535, 18.403], [1.478, 5.669, 14.416], [9.401, 6.642, 20.002], [3.384, 0.403, 11.918], [5.515, 1.35, 12.595], [4.089, 9.2, 18.297], [8.876, 0.89, 16.479], [2.248, 1.39, 19.921], [0.294, 8.018, 16.147]]}, "run_times": ["melt and quench of 2 cells with the learned potential PET-MAD, 64 runs (167 atoms): 2,597 to 5,814 s each on 4 vCPUs (AMD EPYC, Intel Xeon).", "r²SCAN relaxation in VASP, 128 runs (167 atoms): 1,083 to 16,173 s each on 16 vCPUs (AMD EPYC, Intel Xeon).", "HSE06 single point in VASP, 4 runs (167 atoms): 1,856 to 2,210 s each on 16 vCPUs (AMD EPYC, Intel Xeon)."]}